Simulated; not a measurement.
{"formula": "Ti2Ir3Zn2", "space_group": "C2/m", "property": "optical response and colour of a metal", "method": {"name": "r²SCAN", "program": "dft", "known_error": "In our tests on 21 metals, its reflectance near 633 nm missed the measured one by 4 percentage points in the median, but by 19 to 28 in copper, TiN and AuAl₂, and in an earlier test by 38 in VN."}, "notes": ["The spectrum is that of independent particles, without local fields or spin–orbit coupling. The free electrons' damping isn't calculated, but taken as 0.1 eV. The transitions between bands are smeared by 0.1 eV, and their lifetimes, which would smooth peaks and dips, are left out.", "A reflectance is a flat surface's at normal incidence, and the colour is that of its mirror reflection in daylight. They and ε are means over polarisations. The film is free-standing and has that mean ε, and the sunlight is AM1.5G. The sphere is far smaller than the wavelength, and a value for a range is a mean over photon energy. The dip is the lowest clear local minimum from 390 to 750 nm, and its place is only rough.", "The lowest plasmon is taken as the first energy at which ε₁ rises through zero with an ε₂ under 2, or under 5 if that zero is sharp. The strongest peak of energy loss can lie far higher. Over 8 eV ε₁ often grazes zero, so the plasmon can be many eV wide, and another zero could have counted. Its energy hasn't been tested against measurement."], "structure": {"cell": {"a": 7.512, "b": 4.371, "c": 7.233, "beta": 118.98}, "sites": [["Ti", "4i", 0.2591, 0, 0.8402], ["Ir", "2a", 0, 0, 0], ["Ir", "4i", 0.4514, 0, 0.2515], ["Zn", "4i", 0.1869, 0, 0.4058]], "relaxed_in": "r²SCAN", "starting_structure": "a calculated one from the Alexandria database"}, "values": {"unscreened_plasma_energy_of_free_electrons_eV": 3.62, "least_unscreened_plasma_energy_over_polarisations_eV": 3.41, "polarisation_of_plasmon_and_onset": "in the direction in which the crystal conducts best", "lowest_plasmon_eV": 12.96, "interband_onset_eV": null, "reflectance_percent": {"450 nm": 52, "550 nm": 51, "633 nm": 52, "650 nm": 52}, "permittivity_at_633_nm": {"ε1": 13, "ε2": 25}, "dip_in_reflectance": {"wavelength_nm": 510, "reflectance_percent": 50}, "interband_ε2": {"0.5 eV": 25, "0.75 eV": 26, "1 eV": 25, "1.25 eV": 21, "1.5 eV": 21, "2 eV": 24, "3 eV": 25, "5 eV": 12}, "colour_CIELAB": {"L*": 77, "a*": 1, "b*": -1, "C*": 2}, "sunlight_absorbed_by_an_opaque_piece_percent": 47, "daylight_through_a_10_nm_film_percent": 19, "width_of_hyperbolic_range_eV": 0.0, "absorption_of_a_small_sphere_in_water_um2_per_um3": {"400 to 700 nm": 8.4, "700 to 1350 nm": 3.9}, "mean_interband_ε2_from_800_to_2500_nm": 23}, "ground_state": {"method": "r²SCAN", "program": "dft", "energy_above_hull_meV_per_atom": 95, "magnetic_order": "none"}, "notes_on_the_results": {"notes": ["The free electrons' plasma energy is 3.62 eV (3.8 at 13° from c, 3.6 along b and 3.4 at 16° from a). The plasmon is given for light polarised in the direction in which the crystal conducts best. That polarisation's ε₁ first rises through zero at 0.58 eV, but with an ε₂ of 50 that is too damped to count as a plasmon. The lowest zero that is sharp, or has little loss, is the plasmon at 12.96 eV.", "Up to 8 eV, the mean ε₂ of the transitions between bands has local peaks of 27 at 0.8 eV and 26 at 3.2 eV. For light polarised in the direction in which the crystal conducts best, the ε₂ of the transitions between bands is already over 1 at 0.3 eV, the lowest energy that is looked at, so no onset is given. A clear window, in which it stays under 1 just above the plasmon, is looked for only where the plasmon lies under 5 eV.", "At 633 nm, depending on the polarisation, the reflectance runs from 49 to 55%, a contrast of 6 points.", "The absorption of a small sphere of it in water has no strong, clear peak between 0.5 and 5 eV, but rises to 46 μm² per μm³ by 5 eV. The sphere's plasmon needs ε₁ near −3.5 and a small ε₂.", "From 3.26 eV to 3.63 eV, ε₁ is negative for one polarisation and positive for another, and that is the widest of several such stretches. But to count as hyperbolic it has to be larger in size than ε₂ in both, and no such range is 0.05 eV wide. Within that stretch it comes nearest at 3.48 eV, where ε is −3.3 + 25i along b and 3.5 + 26i at 3° from a."]}, "run_times": {"this_property": ["r²SCAN single point with independent-particle optics (7 atoms, 576 k-points, 144-point k-mesh for the optics, 108 bands, k·p interpolation between the k-points): 95 s on 4 vCPUs (Intel Xeon)."]}}